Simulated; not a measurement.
{"formula": "Ag2CdSiTeSe3", "space_group": "Cm", "property": "effective masses", "method": {"name": "r²SCAN+rVV10 without spin–orbit coupling or phonons, as the bare bands' conductivity masses, averaged over each edge's carriers at 300 K", "program": "The DFT code and BoltzTraP2 26.3.1"}, "notes": ["A carrier's mass is the harmonic mean over directions.", "The distance to the next band is the least at one k-point, among the states within 0.1 eV of the edge.", "Spin–orbit coupling on its heavy atoms can change the masses markedly.", "Coordinates of k are in the reciprocal axes of the conventional cell.", "The remaining notes are on the crystal's structure and ground state.", "r²SCAN+rVV10 puts Cu's and Ag's filled d levels too high, so such a compound's gap is typically 0.6 to 1.1 eV too narrow, and can close."], "caution": "Some of these results are doubtful; see the notes after them.", "values": {"electron_mass_mₑ": 0.13, "electron_masses_by_direction_mₑ": {"along b": 0.12, "at 5° from a": 0.13, "at 5° from the normal to the ab plane": 0.14}, "electron_density_of_states_mass_mₑ": 0.12, "effective_density_of_conduction_states_at_300_K_per_cm3": 1.1e+18, "conduction_bottom_at": "Γ", "distance_to_the_next_conduction_band_eV": 1.45, "hole_mass_mₑ": 0.82, "hole_masses_by_direction_mₑ": {"along b": 0.36, "at 5° from a": 1.9, "at 5° from the normal to the ab plane": 3.1}, "hole_density_of_states_mass_mₑ": 2.2, "effective_density_of_valence_states_at_300_K_per_cm3": 8.2e+19, "valence_top_at": "near k = (0.86, 0, −0.25)", "distance_to_the_next_valence_band_eV": 0.17}, "structure": {"cell": {"a": 8.453, "b": 8.272, "c": 7.328, "beta": 124.04}, "sites": [["Ag", "4b", 0, 0.2284, 0], ["Cd", "2a", 0.4725, 0, 0.4823], ["Si", "2a", 0.965, 0, 0.4795], ["Te", "2a", 0.3234, 0, 0.7419], ["Se", "2a", 0.8543, 0, 0.7006], ["Se", "4b", 0.3675, 0.2787, 0.2518]], "relaxed_in": "r²SCAN+rVV10", "starting_structure": "a calculated one from the Open Quantum Materials Database"}, "ground_state": {"method": "r²SCAN+rVV10", "program": "dft", "energy_above_hull_meV_per_atom": 62, "magnetic_order": "none"}, "notes_on_the_results": {"notes": ["The gap of these bands, 0.67 eV, is well under HSE06's with spin–orbit coupling, 1.19, so a light band's mass is probably too light."], "on_the_method": {"known_error": "These bands' gap is far from HSE06's, which our tests don't cover, and a light band's mass can then be off by a factor of two or more."}}, "run_times": {"this_property": ["r²SCAN+rVV10 single point with band energies, 5 runs (8 atoms, 120 k-points): from 11 s (bands at 72 k-points) to 24 s (bands at 294 k-points) on 16 vCPUs (AMD EPYC), summing to 92 s.", "r²SCAN+rVV10 single point with band energies, 2 runs (8 atoms, 120 k-points): 17 s (bands at 1 k-point) and 33 s (bands at 18 k-points) on 4 vCPUs (Intel Xeon).", "BoltzTraP2, band interpolation and Boltzmann transport (8 atoms, 3 bands, 609 irreducible k-points): 34 s on 4 vCPUs (AMD EPYC).", "Together these used 30 vCPU-minutes."]}}